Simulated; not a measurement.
{"formula": "YPdIn6", "space_group": "P4/mmm", "property": "electric field gradients and quadrupole couplings", "method": {"name": "r²SCAN", "program": "dft", "known_error": "In our tests on 74 crystals, 83 quadrupole couplings of various elements lay typically 10% from the measured ones, and within 25% four times in five, though small ones can be far off."}, "notes": ["The gradients are for atoms at rest. Vzz is the tensor's principal value of largest size. A coupling is the size of eQVzz/h, for the isotope's tabulated quadrupole moment Q (Stone, IAEA, INDC(NDS)-0833, 2021). A site's number counts its element's sites in the structure's order.", "Spin–orbit coupling is left out, which can move the gradients at and beside In. In our tests it moved some heavy elements' by next to nothing, and Bi's in Bi₂Se₃ by over half."], "caution": "Some of these results are doubtful; see the notes after them.", "values": {"sites": {"Y": {"Vzz_1e21_V_per_m2": 4.35, "asymmetry": 0.0}, "Pd": {"Vzz_1e21_V_per_m2": null}, "In1": {"Vzz_1e21_V_per_m2": -0.2, "asymmetry": 0.0, "Vzz_axis": "along c (towards a neighbouring In)", "isotope": "115In", "quadrupole_coupling_size_MHz": 3.71, "highest_NQR_line_MHz": 0.618}, "In2": {"Vzz_1e21_V_per_m2": 6.8, "asymmetry": 0.65, "Vzz_axis": "at right angles to c", "isotope": "115In", "quadrupole_coupling_size_MHz": 127, "highest_NQR_line_MHz": 20.4}}}, "structure": {"cell": {"a": 4.513, "c": 9.653}, "sites": [["Y", "1a", 0, 0, 0], ["Pd", "1b", 0, 0, 0.5], ["In", "2h", 0.5, 0.5, 0.1403], ["In", "4i", 0, 0.5, 0.3345]], "relaxed_in": "r²SCAN", "starting_structure": "a guess, made by putting other elements into a known structure and scaling its cell"}, "ground_state": {"method": "r²SCAN", "program": "dft", "energy_above_hull_meV_per_atom": 146, "magnetic_order": "none"}, "notes_on_the_results": {"notes": ["In 10²¹ V/m², Vzz comes out as +0.29 (asymmetry 0.00) at Pd. That isn't given as a value, since it changes much with the k-points.", "At In1, a coarser mesh of k-points changes the gradient by 19%.", "By Löwdin's projections, In1's p orbital along the axis of Vzz holds 0.76 electrons, and the two across it 0.82 each on average; In2's p orbital along the axis of Vzz holds 0.58 electrons, and the two across it 0.71 each on average. These counts move charge from anions to cations, so they compare only between sites with like neighbours, and to about 0.03 electron. In our tests an imbalance of under 0.2 electron followed the gradient poorly.", "At Y, a coarser mesh of k-points may change the gradient by up to a quarter, or by 0.04 × 10²¹ V/m² where it is small."]}, "run_times": {"this_property": ["r²SCAN single point with electric field gradients (8 atoms, 1,944 k-points): 14 s on 16 vCPUs (AMD EPYC).", "r²SCAN single point with electric field gradients (8 atoms, 968 k-points): 23 s on 4 vCPUs (AMD EPYC).", "r²SCAN single point (8 atoms, 432 k-points): 17 s on 4 vCPUs (AMD EPYC).", "Together these used 6.4 vCPU-minutes."]}}